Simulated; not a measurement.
{"formula": "BiPdPtO6", "space_group": "P-31c", "property": "orbital make-up of the electronic states", "method": {"name": "r²SCAN, with Löwdin's projections of the states", "program": "our DFT code", "known_error": "In our tests on 61 crystals, our DFT code and VASP agreed within 0.05 eV on a centre and 1 point on a share nine times in ten, but another choice of orbitals often changes a share by 10 to 60% of itself, and typically moves a centre by 0.1 eV, or by 0.3 for an early metal's d and 0.7 for a metal's p."}, "notes": ["Our DFT code projects the states on free atoms' orbitals, made orthogonal by Löwdin's method, and our own script averages over energy, so counts and shares are approximate.", "A shell's centre is the mean energy of the middle 80% of its filled states, over all its element's atoms, and its marks are the means around their 10% and 90% points. Its count includes its share of the bonds, so a formally empty shell has one too.", "What a shell has below the lowest energy that is counted, as in the 2s bands of N, O and F, is left out, so its count can be short.", "Energies are from the Fermi level, and states are counted down to −12 eV, or −17 for Bi 6s. A shell may have gaps between its marks, so its centre is a mean and needn't be a level. Weight in a distant band can pull a mark far out, and the centre too.", "Densities of states are of both spins, and are converged to about 5%, except beside narrow peaks and in dips. Those at the Fermi level are averaged over about 0.1 eV, so beside a steep edge they take in its tail.", "The rest of the states lies in shells that aren't named, such as most elements' outer s, or in no orbital, as between the atoms. Most metals' empty p shells aren't projected on, so their neighbours' counts and shares take in part of that weight.", "These states are calculated without spin–orbit coupling, which would split Bi 6p and Pt 5d."], "structure": {"cell": {"a": 5.231, "c": 9.441}, "sites": [["Bi", "2b", 0, 0, 0], ["Pd", "2c", "1/3", "2/3", 0.25], ["Pt", "2d", "2/3", "1/3", 0.25], ["O", "12i", 0.0004, 0.3632, 0.6354]], "relaxed_in": "r²SCAN", "starting_structure": "a calculated one from the Alexandria database"}, "values": {"filled_shells": {"Bi 6s": {"electrons_per_atom": 1.6, "centre_eV": -8.9, "lower_mark_eV": -10.5, "upper_mark_eV": -1.6}, "Bi 6p": {"electrons_per_atom": 1.2, "centre_eV": -4.81, "lower_mark_eV": -7.2, "upper_mark_eV": -1.6}, "Pd 4d": {"electrons_per_atom": 7.8, "centre_eV": -4.23, "lower_mark_eV": -6.9, "upper_mark_eV": -1.2}, "Pt 5d": {"electrons_per_atom": 7.5, "centre_eV": -4.18, "lower_mark_eV": -7.0, "upper_mark_eV": -0.5}, "O 2p": {"electrons_per_atom": 4.9, "centre_eV": -3.67, "lower_mark_eV": -6.8, "upper_mark_eV": -0.8}}, "states_at_the_fermi_level_per_eV_per_atom": 0.23, "mean_states_per_eV_per_atom_in_ranges_from_the_fermi_level": {"−1.5 to 0 eV": 0.69, "−0.3 to 0 eV": 0.4, "0 to 0.3 eV": 0.15, "0 to 1.5 eV": 0.13}, "shares_at_the_fermi_level_percent": {"O 2p": 61, "Pt 5d": 16, "Bi 6s": 10, "Pd 4d": 8, "Bi 6p": 1, "the rest": 4}, "states_at_the_fermi_level_per_eV_per_atom_of_its_element": {"Bi 6s": 0.2, "Bi 6p": 0.024, "Pd 4d": 0.17, "Pt 5d": 0.33, "O 2p": 0.21}}, "ground_state": {"method": "r²SCAN", "program": "our DFT code", "energy_above_hull_meV_per_atom": 39, "magnetic_order": "none"}, "notes_on_the_results": {"notes": ["Within 1.5 eV of the Fermi level the density of states, per eV and atom and averaged over about 0.1 eV, is highest (0.99) at −0.40 eV. It stays above half of that from −1.53 to −0.23 eV, which reaches beyond those 1.5 eV. Within 1.5 eV of the Fermi level it is lowest (0.024) at +1.10 eV.", "The remaining notes are on the crystal's structure and ground state.", "Spin–orbit coupling takes the ground state's density of states at the Fermi level from 0.23 to 0.27 per eV per atom."]}, "run_times": {"this_property": ["Our DFT code, r²SCAN single point with density of states (18 atoms, 256 k-points, 1,575-point k-mesh for the density of states): 23 s on 16 vCPUs (AMD EPYC)."]}}